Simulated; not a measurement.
{"formula": "Ni6CuSb", "space_group": "P-6m2", "property": "electric field gradients and quadrupole couplings", "method": {"name": "r²SCAN", "program": "our DFT code", "known_error": "In our tests on 74 crystals, none a known magnet or with a U, 83 quadrupole couplings lay typically 10% from the measured ones, but small ones can be far off, and in four salts with nearly degenerate d orbitals Fe's Mössbauer splittings were mostly 1.6 to 3 times too large."}, "notes": ["The gradients are for atoms at rest. Vzz is the tensor's principal value of largest size. A coupling is the size of eQVzz/h, for the isotope's tabulated quadrupole moment Q (Stone, IAEA, INDC(NDS)-0833, 2021). A site's number counts its element's sites in the structure's order.", "Spin–orbit coupling is left out, which can move the gradients at and beside Sb. In our tests it moved some heavy elements' by next to nothing, and Bi's in Bi₂Se₃ by over half."], "caution": "Some of these results are doubtful; see the notes after them.", "structure": {"cell": {"a": 5.125, "c": 4.107}, "sites": [["Ni", "3j", 0.5082, 0.4918, 0], ["Ni", "3k", 0.8332, 0.1668, 0.5], ["Cu", "1a", 0, 0, 0], ["Sb", "1d", "1/3", "2/3", 0.5]], "relaxed_in": "r²SCAN", "starting_structure": "a calculated one from the Alexandria database"}, "values": {"sites": {"Ni1": {"Vzz_1e21_V_per_m2": 3.1, "asymmetry": 0.59, "isotope": "61Ni", "quadrupole_coupling_size_MHz": 12.2, "highest_NQR_line_MHz": 6.42}, "Ni2": {"Vzz_1e21_V_per_m2": 3.61, "asymmetry": 0.8, "isotope": "61Ni", "quadrupole_coupling_size_MHz": 14.1, "highest_NQR_line_MHz": 7.78}, "Cu": {"Vzz_1e21_V_per_m2": 0.53, "asymmetry": 0.27, "Vzz_axis": "along c", "isotope": "63Cu", "quadrupole_coupling_size_MHz": 2.82, "highest_NQR_line_MHz": 1.43}, "Sb": {"Vzz_1e21_V_per_m2": -1.77, "asymmetry": 0.91, "isotope": "121Sb", "quadrupole_coupling_size_MHz": 23.3, "highest_NQR_line_MHz": 6.24}}}, "ground_state": {"method": "r²SCAN", "program": "our DFT code", "energy_above_hull_meV_per_atom": 64, "magnetic_order": "antiferromagnetic", "kind_of_order_is_decided_in_this_method": false}, "notes_on_the_results": {"notes": ["By Löwdin's projections, Cu's d orbitals hold 9.77 electrons, and dxy + dx²−y² − (dxz + dyz)/2 − dz² is +0.02, with z along the axis of Vzz. These counts move charge from anions to cations, so they compare only between sites with like neighbours, and to about 0.03 electron. A positive imbalance makes Vzz more positive, but uneven p orbitals, which aren't counted, often outweigh it.", "The gradient at Ni1 and Ni2 is less sure than the known error says. In our repeats of gradients over 0.3 × 10²¹ V/m² that passed our other checks, our DFT code's and VASP's sizes differed by over a quarter at 17 of 48 sites of Ni and 12 of 44 of Ir, against 4% of all others.", "At Ni1, Ni2 and Sb, a coarser mesh of k-points may change the gradient by up to a quarter, or by 0.04 × 10²¹ V/m² where it is small.", "The gradients are those of the magnetic state, whose order, uneven filling of the orbitals or slight distortion can give a site a gradient or an asymmetry that the structure's symmetry forbids. Where it makes a site's atoms differ, the largest is given. Vzz runs from +2.74 to +3.10 at Ni1 and from +3.17 to +3.61 at Ni2. An NQR line leaves out the hyperfine field of that order, which would split it.", "Where the asymmetry is near 1, Vzz's sign and axis say little.", "The remaining notes are on the crystal's structure and ground state.", "The magnetic order is undecided, since the lowest states are too close to rank with confidence. DFT often gives a metal weak moments that the real one lacks, so this one's may not be real.", "In its magnetic order, a distortion strains the crystal by up to 0.3% and shifts atoms by up to 0.01 Å, which is averaged out in the structure that is given."]}, "run_times": {"this_property": ["Our DFT code, r²SCAN single point with electric field gradients, 2 runs (16 atoms, spin-polarised): 80 s (448 k-points) and 2.8 min (990 k-points) on 16 vCPUs (AMD EPYC).", "Our DFT code, r²SCAN single point (16 atoms, 600 k-points, spin-polarised): 2.4 min on 16 vCPUs (AMD EPYC).", "Together these used 1.7 vCPU-hours."]}}